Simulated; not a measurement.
{"formula": "CdSO3", "space_group": "P2_1/c", "property": "relaxed structure and formation energy", "method": {"name": "r²SCAN", "program": "dft", "known_error": "On oxides and halides in our tests, it missed measured formation enthalpies by 0.07 eV per atom and volumes by 1% on average. Its competing phases and elements may have used any of our builds. Put on one zero, their energies agreed within 0.13 meV per atom in nine of ten, but about one magnetic run in fifty ended in another state."}, "notes": ["A learned potential took the relaxation's first steps, and DFT finished it. No distortion of lower symmetry was looked for, except any that an order of spins or orbitals brings, so the crystal may be unstable against one.", "The hull is built from a list of measured and predicted phases of these elements, in the same method. Most of those were relaxed by a learned potential and then loosely by DFT, which in a few left the potential's cell as it was.", "A label such as Cd1 counts that element's sites, in the structure's order.", "The formation energy is relative to hcp Cd, orthorhombic S₈ and O₂ molecules.", "The relaxed crystal is itself among the listed phases, one from the Materials Project.", "The gap in r²SCAN is typically 20 to 30% too narrow, by our tests."], "values": {"formation_energy_eV_per_atom": -1.349, "energy_above_hull_meV_per_atom": 112, "cohesive_energy_eV_per_atom": 3.86, "band_gap_eV": 3.95, "gap_is_direct": true, "least_direct_gap_eV": 3.95, "density_g_per_cm3": 4.29, "volume_Å3_per_atom": 14.89, "magnetic_order": "none", "dimensions_of_bonding": 3, "is_polar": false, "nearest_neighbours_Å": {"S–O": 1.54, "Cd–O": 2.26}, "neighbours": {"Cd1": "6 O at 2.26 to 2.39 Å [distorted CdO₆ trigonal prism]", "Cd2": "7 O (6 at 2.28 to 2.45 and 1 at 2.91 Å) [1 more O at 3.15 Å]", "S1 and S2": "3 O at 1.54 to 1.56 Å", "O1, O3, O4, O5 and O6": "1 S at 1.54 to 1.55 Å and 2 Cd at 2.28 to 2.39 Å", "O2": "1 S at 1.56 Å and 3 Cd (1 at 2.26, 1 at 2.45 and 1 at 2.91 Å)"}, "shortest_distances_of_other_pairs_Å": {"Cd–S": 3.04, "Cd–Cd": 3.65}, "lowest_mixture_of_other_formulas": [{"formula": "CdSO4", "space_group": "Pmn2_1", "share_of_atoms": 0.9, "formation_energy_eV_per_atom": -1.533, "structure_is_from": "the Materials Project"}, {"formula": "CdS", "space_group": "P6_3mc", "share_of_atoms": 0.1, "formation_energy_eV_per_atom": -0.81, "structure_is_from": "the Materials Project"}], "energy_above_that_mixture_meV_per_atom": 112}, "structure": {"cell": {"a": 5.583, "b": 12.663, "c": 8.575, "beta": 100.86}, "sites": [["Cd", "4e", 0.1276, 0.2463, 0.1555], ["Cd", "4e", 0.3192, 0.5794, 0.1129], ["S", "4e", 0.0914, 0.5213, 0.7449], ["S", "4e", 0.4685, 0.6749, 0.5133], ["O", "4e", 0.0092, 0.592, 0.2568], ["O", "4e", 0.0827, 0.0763, 0.6585], ["O", "4e", 0.2562, 0.7447, 0.001], ["O", "4e", 0.3019, 0.2419, 0.9221], ["O", "4e", 0.336, 0.5213, 0.8629], ["O", "4e", 0.4895, 0.1581, 0.1574]], "relaxed_in": "r²SCAN", "before_relaxation": {"source": "a calculated one from the Materials Project", "space_group": "P2_1/c", "cell": {"a": 5.654, "b": 12.824, "c": 8.753, "beta": 100.22}, "sites": [["Cd", "4e", 0.133, 0.2459, 0.1536], ["Cd", "4e", 0.3205, 0.5803, 0.1151], ["S", "4e", 0.0968, 0.5211, 0.7472], ["S", "4e", 0.4615, 0.6743, 0.516], ["O", "4e", 0.0046, 0.5917, 0.2544], ["O", "4e", 0.0822, 0.0767, 0.6621], ["O", "4e", 0.2494, 0.7457, 0.004], ["O", "4e", 0.3119, 0.2409, 0.9194], ["O", "4e", 0.3364, 0.5218, 0.8659], ["O", "4e", 0.4919, 0.1567, 0.1517]]}}, "notes_on_the_results": {"notes": ["Through its 6 O, Cd1 shares edges with 1 Cd and 1 S, and corners with 5 Cd (Cd–O–Cd 119 to 137°) and 4 S. Through its 7 O, Cd2 shares edges with 3 Cd and 2 S, and corners with 3 Cd and 3 S. Through its 3 O, S1 shares edges with 2 Cd, and corners with 3 Cd. Through its 3 O, S2 shares an edge with 1 Cd, and corners with 4 Cd.", "Another structure of this formula, one from the Materials Project in space group P2_1/c too but with its atoms arranged differently, lies 6 meV per atom below the crystal. That structure has a formation energy of −1.355 eV per atom and 13.9 Å³ per atom, and is listed with 20 atoms in its primitive cell. On its own mesh of k-points, that structure's gap is 3.9 eV in r²SCAN.", "No moments survive from a start with parallel spins.", "The band gap is direct, at Γ."]}, "run_times": {"relaxation_and_ground_state": ["The learned potential PET-MAD, first guess at the structure, which DFT may not use (40 atoms): 27 s on 4 vCPUs (AMD EPYC).", "r²SCAN single point, 2 runs (40 atoms): 28 s (20 k-points, spin-polarised) and 47 s (72 k-points) on 16 vCPUs (Intel Xeon).", "r²SCAN relaxation (40 atoms, 20 k-points, 7 steps): 38 s on 16 vCPUs (Intel Xeon).", "r²SCAN single point with band energies, 2 runs (40 atoms, 20 k-points): 10 s (bands at 5 k-points) and 54 s (bands at 74 k-points) on 16 vCPUs (Intel Xeon).", "Together these used 49 vCPU-minutes."]}}